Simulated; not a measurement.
{"formula": "C13H12N2O5", "space_group": "P-1", "property": "effective masses", "method": {"name": "r²SCAN+rVV10 without spin–orbit coupling or phonons, as the bare bands' conductivity masses, averaged over each edge's carriers at 300 K", "program": "The DFT code and BoltzTraP2 26.3.1"}, "notes": ["A carrier's mass is the harmonic mean over directions.", "The distance to the next band is the least at one k-point, among the states within 0.1 eV of the edge.", "A density-of-states mass gives the effective density of states at 300 K, and can lie under the conductivity mass where a band isn't parabolic.", "Values are capped at 50 mₑ. A heavier mass is only rough, and the interpolation's noise can make it far too light.", "Coordinates of k are in the reciprocal axes of the conventional cell."], "caution": "The crystal's structure or ground state is in some doubt; see the notes after the results.", "structure": {"cell": {"a": 8.349, "b": 8.629, "c": 9.584, "alpha": 69.33, "beta": 80.78, "gamma": 63.74}, "sites": [["C", "2i", 0.0026, 0.0055, 0.2391], ["C", "2i", 0.021, 0.1162, 0.2993], ["C", "2i", 0.0217, 0.7855, 0.1476], ["C", "2i", 0.0949, 0.6313, 0.1041], ["C", "2i", 0.1261, 0.8422, 0.2037], ["C", "2i", 0.1819, 0.9581, 0.8034], ["C", "2i", 0.1871, 0.1104, 0.3411], ["C", "2i", 0.2425, 0.3844, 0.5224], ["C", "2i", 0.2794, 0.5299, 0.1171], ["C", "2i", 0.3007, 0.1117, 0.9077], ["C", "2i", 0.3101, 0.7374, 0.2163], ["C", "2i", 0.3088, 0.219, 0.4734], ["C", "2i", 0.3852, 0.5818, 0.1729], ["H", "2i", 0.0116, 0.5909, 0.062], ["H", "2i", 0.1495, 0.3789, 0.6159], ["H", "2i", 0.176, 0.5087, 0.4314], ["H", "2i", 0.285, 0.094, 0.027], ["H", "2i", 0.3017, 0.2448, 0.8471], ["H", "2i", 0.3423, 0.4079, 0.0841], ["H", "2i", 0.3562, 0.3929, 0.5564], ["H", "2i", 0.3748, 0.0923, 0.5629], ["H", "2i", 0.3924, 0.777, 0.26], ["H", "2i", 0.3999, 0.2247, 0.3784], ["H", "2i", 0.4254, 0.0054, 0.8871], ["H", "2i", 0.5274, 0.4988, 0.1837], ["O", "2i", 0.1533, 0.2114, 0.4286], ["O", "2i", 0.1725, 0.5808, 0.7717], ["O", "2i", 0.2256, 0.7559, 0.5612], ["O", "2i", 0.3234, 0.8322, 0.7946], ["O", "2i", 0.3338, 0.0262, 0.2972], ["N", "2i", 0.1412, 0.7287, 0.6759], ["N", "2i", 0.158, 0.0961, 0.8544]], "relaxed_in": "r²SCAN+rVV10", "starting_structure": "a measured one from the Crystallography Open Database"}, "values": {"electron_mass_mₑ": 6.4, "electron_masses_by_direction_mₑ": {"at 3° from c": 2.4, "at 22° from [11−1]": 29, "at 14° from [1−10]": "over 50"}, "electron_density_of_states_mass_mₑ": 8.4, "effective_density_of_conduction_states_at_300_K_per_cm3": 6.1e+20, "conduction_bottom_at": "zone-boundary point k = (0.5, 0, 0.5)", "distance_to_the_next_conduction_band_eV": 0.14, "hole_mass_mₑ": 13, "hole_masses_by_direction_mₑ": {"at 5° from [1−10]": 5.3, "at 4° from [110]": 30, "at 3° from the normal to the ab plane": "over 50"}, "hole_density_of_states_mass_mₑ": 8.0, "effective_density_of_valence_states_at_300_K_per_cm3": 5.7e+20, "valence_top_at": "zone-boundary point k = (0.5, 0, 0.5)", "distance_to_the_next_valence_band_eV": 0.26}, "ground_state": {"method": "r²SCAN+rVV10", "program": "dft", "energy_above_hull_meV_per_atom": 333, "magnetic_order": "none"}, "notes_on_the_results": {"notes": ["Electrons, whose edge lies at the zone-boundary point k = (0.5, 0, 0.5): 2.41 mₑ at 3° from c, 28.6 at 22° from [11−1] and 54 at 14° from [1−10], with a harmonic mean of 6.41. Their density-of-states mass, with all bands and valleys, is 8.38 mₑ. At the edge's own wavevector, the next band lies 0.32 eV higher. Among the states within 0.1 eV of the edge, that vertical distance falls to about 0.14 eV.", "Holes, whose edge lies at the zone-boundary point k = (0.5, 0, 0.5): 5.28 mₑ at 5° from [1−10], 29.8 at 4° from [110] and 89 at 3° from the normal to the ab plane, with a harmonic mean of 12.8. Their density-of-states mass, with all bands and valleys, is 8.03 mₑ. At the edge's own wavevector, the next band lies 0.45 eV lower. Among the states within 0.1 eV of the edge, that vertical distance falls to about 0.26 eV.", "The remaining notes are on the crystal's structure and ground state.", "Its volume ends 8% smaller than in the measured structure from which it began. The calculation leaves out thermal and zero-point expansion.", "In our tests on crystals of molecules, so narrow a gap in r²SCAN+rVV10 was typically 25 to 40% narrower than HSE06's, which may itself be too narrow."], "on_the_method": {"known_error": "We have no test on crystals of molecules or on bands as narrow as its electrons' and holes', whose masses depend strongly on the functional, and whose real carriers often hop as small polarons."}}, "run_times": {"this_property": ["r²SCAN+rVV10 single point with band energies, 5 runs (64 atoms, 18 k-points): from 7 s (bands at 1 k-point) to 38 s (bands at 320 k-points) on 16 vCPUs, summing to 2.0 min.", "BoltzTraP2, band interpolation and Boltzmann transport (64 atoms, 4 bands, 312 irreducible k-points): 2 s on 4 vCPUs (Intel Xeon).", "Together these used 33 vCPU-minutes."]}}